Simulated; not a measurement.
{"formula": "La2Ni3PdSb4", "space_group": "P-4m2", "property": "Bader charges", "method": {"name": "r²SCAN, with Bader's analysis of the density", "program": "our DFT code", "known_error": "In our tests on over 100 crystals, our DFT code's and VASP's mean charges of an element differed by 0.01 e in the median, and by about 0.3 e at most, in perchlorates, where our DFT code's match a calculation with all the electrons."}, "notes": ["Sites are numbered by element in the order of the structure's list, and are given only where an element's atoms differ by 0.05 e or more.", "A Bader charge is not an oxidation state: in a salt it's usually smaller, and in an alloy it also counts how the atoms share the space.", "Our own script averages the atoms' charges, and gives any maximum of the density on a bond between two like atoms of a non-metal or metalloid to those atoms.", "Electrons between the atoms, as in an electride, count as an atom's unless the density has a maximum there.", "The values leave out spin–orbit coupling."], "values": {"mean_charges_e": {"La": 1.56, "Ni": -0.39, "Pd": -0.69, "Sb": -0.32}, "charges_of_unlike_sites_e": {"Ni1": -0.28, "Ni2": -0.44, "Sb1": -0.24, "Sb2": -0.25, "Sb3": -0.38}, "mean_basin_volumes_Å3": {"La": 22.3, "Ni": 15.5, "Pd": 20.1, "Sb": 24.4}}, "structure": {"cell": {"a": 4.561, "c": 10.041}, "sites": [["La", "2g", 0, 0.5, 0.2446], ["Ni", "1a", 0, 0, 0], ["Ni", "2g", 0, 0.5, 0.6152], ["Pd", "1b", 0.5, 0.5, 0], ["Sb", "1c", 0.5, 0.5, 0.5], ["Sb", "1d", 0, 0, 0.5], ["Sb", "2g", 0, 0.5, 0.8661]], "relaxed_in": "r²SCAN", "starting_structure": "a calculated one from the Alexandria database"}, "ground_state": {"method": "r²SCAN", "program": "our DFT code", "energy_above_hull_meV_per_atom": 11, "magnetic_order": "none"}, "run_times": {"this_property": ["Our DFT code, r²SCAN single point with Bader charges (10 atoms, 432 k-points): 52 s on 4 vCPUs (AMD EPYC)."]}}